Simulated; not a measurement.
{"formula": "Zr", "space_group": "P6_3/mmc", "property": "sound speeds, the Debye temperature, and rough estimates of the thermal conductivity", "method": {"name": "Christoffel's equation for sound, starting from the crystal as relaxed in BLYP", "program": "dft", "run_in": "BLYP", "by_quantity": ["Debye temperature, longitudinal speed of sound, transverse speed of sound: BLYP, from the elastic constants"], "in_general": "The elastic constants, from strained cells in the ground state's own method, give the speeds and the Debye temperature. Cahill's model gives the conductivity of a glass, and Slack's formula a rough one for the crystal, with no scattering calculated and the anharmonicity guessed from Poisson's ratio. In our test on 51 measured crystals, with r²SCAN's elastic constants, Slack's was typically off by a factor of 2.6, either way. The ground state's own program gives the stresses. Our own scripts fit the elastic constants to them, and apply the published formulas."}, "structure": {"cell": {"a": 3.267, "c": 5.23}, "sites": [["Zr", "2c", "1/3", "2/3", 0.25]], "relaxed_in": "BLYP", "starting_structure": "a measured one from the Crystallography Open Database"}, "values": {"longitudinal_sound_speed_of_a_polycrystal_in_km/s": 4.54, "shear_sound_speed_of_a_polycrystal_in_km/s": 2.2, "Debye_mean_of_the_sound_speeds_in_km/s": 2.46, "highest_sound_speed_in_any_direction_in_km/s": 4.87, "lowest_sound_speed_in_any_direction_in_km/s": 1.89, "acoustic_impedance_of_a_polycrystal_in_MRayl": 28.4, "Debye_temperature_from_the_elastic_constants_in_K": 253, "least_lattice_thermal_conductivity_at_300_K_by_Cahill's_model_in_W/(m_K)": 0.56, "lattice_thermal_conductivity_at_300_K_by_Slack's_formula_in_W/(m_K)": null}, "notes_on_the_results": {"notes": ["Sound, from the elastic constants by the DFT code's BLYP: in a polycrystal 4.54 km/s lengthwise and 2.20 in shear, from a bulk modulus of 88.7 GPa, a shear modulus of 30.3 GPa and a density of 6.27 g/cm³. Its acoustic impedance is 28.4 MRayl.", "The three waves' speeds in km/s are 4.62, 2.43 and 1.89 along a; 4.87, 1.89 and 1.89 along c. Over all directions they range from 1.89 to 4.87.", "Debye temperature: 253 K, from a mean speed of 2.46 km/s, which is over the single crystal's directions and weights the slowest waves most.", "Cahill's model gives 0.56 W/(m K) at 300 K for the conductivity that its lattice would have as a glass, which is roughly the least that it could have.", "In BLYP it is a metal, whose electrons carry and scatter heat, so Slack's estimate is left out."]}, "run_times": {"this_calculation": ["BLYP relaxation in a fixed cell for the elastic constants, 2 runs (2 atoms, 10,000 k-points, 1 step): 5 s each on 4 vCPUs (AMD EPYC).", "BLYP relaxation in a fixed cell for the elastic constants, 2 runs (2 atoms, 10,000 k-points): 9 s (2 steps) and 25 s (3 steps) on 16 vCPUs.", "Together these used 9.7 vCPU-minutes."]}}